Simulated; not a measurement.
{"formula": "Li(N2H4)(BH4)", "space_group": "Cc", "property": "effective masses", "method": {"name": "r²SCAN+rVV10 without spin–orbit coupling or phonons, as the bare bands' conductivity masses, averaged over each edge's carriers at 300 K", "program": "The DFT code and BoltzTraP2 26.3.1", "known_error": "We have no test on bands as narrow as its holes', whose masses depend strongly on the functional, and whose real carriers often hop as small polarons, while in our tests the electrons' masses of 12 semiconductors were 8% off HSE06's."}, "notes": ["A carrier's mass is the harmonic mean over directions.", "The distance to the next band is the least at one k-point, among the states within 0.1 eV of the edge.", "Values are capped at 50 mₑ. A heavier mass is only rough, and the interpolation's noise can make it far too light.", "Coordinates of k are in the reciprocal axes of the conventional cell.", "The remaining notes are on the crystal's structure and ground state.", "The gap in r²SCAN+rVV10 is typically 20 to 30% too narrow, by our tests."], "caution": "Some of these results are doubtful; see the notes after them.", "values": {"electron_mass_mₑ": 2.2, "electron_masses_by_direction_mₑ": {"at 21° from [101]": 1.6, "at 11° from [10−1]": 2.6, "along b": 2.7}, "electron_density_of_states_mass_mₑ": 4.6, "effective_density_of_conduction_states_at_300_K_per_cm3": 2.4e+20, "conduction_bottom_at": "near k = (0.45, 0, −0.12)", "distance_to_the_next_conduction_band_eV": 0.08, "hole_mass_mₑ": 7.4, "hole_masses_by_direction_mₑ": {"along a": 3.6, "along b": 8.4, "normal to the ab plane": "over 50"}, "hole_density_of_states_mass_mₑ": 11, "effective_density_of_valence_states_at_300_K_per_cm3": 8.6e+20, "valence_top_at": "zone-boundary point k = (0.5, 0.5, −0.5)", "distance_to_the_next_valence_band_eV": 0.0}, "structure": {"cell": {"a": 11.78, "b": 6.549, "c": 9.898, "beta": 103.78}, "sites": [["Li", "4a", 0, 0.1143, 0], ["Li", "4a", 0.2526, 0.3429, 0.969], ["B", "4a", 0.0538, 0.3127, 0.8157], ["B", "4a", 0.3084, 0.3093, 0.5237], ["N", "4a", 0.1289, 0.1752, 0.1734], ["N", "4a", 0.2434, 0.176, 0.1436], ["N", "4a", 0.3874, 0.2364, 0.8869], ["N", "4a", 0.5002, 0.3013, 0.9694], ["H", "4a", 0.006, 0.2517, 0.5677], ["H", "4a", -0.0112, 0.164, 0.8014], ["H", "4a", 0.0652, 0.2732, 0.4373], ["H", "4a", 0.0697, 0.3811, 0.9339], ["H", "4a", 0.1134, 0.3209, 0.2005], ["H", "4a", 0.1299, 0.0861, 0.2583], ["H", "4a", 0.1463, 0.2599, 0.7907], ["H", "4a", 0.2587, 0.373, 0.4083], ["H", "4a", 0.2597, 0.0293, 0.1189], ["H", "4a", 0.2371, 0.2524, 0.5861], ["H", "4a", 0.3056, 0.2128, 0.231], ["H", "4a", 0.3763, 0.3039, 0.7919], ["H", "4a", 0.3657, 0.4474, 0.5914], ["H", "4a", 0.374, 0.1706, 0.5101], ["H", "4a", 0.3902, 0.0832, 0.8691], ["H", "4a", 0.5079, 0.0555, 0.2335]], "relaxed_in": "r²SCAN+rVV10", "starting_structure": "a measured one from the Crystallography Open Database"}, "ground_state": {"method": "r²SCAN+rVV10", "program": "dft", "energy_above_hull_meV_per_atom": 166, "magnetic_order": "none"}, "notes_on_the_results": {"notes": ["Holes, whose edge lies at the zone-boundary point k = (0.5, 0.5, −0.5): 3.61 mₑ along a, 8.43 along b and 87 normal to the ab plane, with a harmonic mean of 7.36. Their density-of-states mass, with all bands and valleys, is 10.6 mₑ. At the edge's own wavevector, the next band lies 0.12 eV lower. Among the states within 0.1 eV of the edge, that vertical distance falls to zero.", "HSE06 puts the conduction bottom at Γ, so the electrons' masses may differ from these.", "The remaining notes are on the crystal's structure and ground state.", "The crystal's relaxation moved far from the starting structure.", "Its volume ends 10% smaller than in the measured structure from which it began. The calculation leaves out thermal and zero-point expansion."]}, "run_times": {"this_property": ["r²SCAN+rVV10 single point with band energies, 6 runs (48 atoms, 30 k-points): from 8 s (bands at 1 k-point) to 42 s (bands at 320 k-points) on 16 vCPUs (AMD EPYC), summing to 2.6 min.", "BoltzTraP2, band interpolation and Boltzmann transport (48 atoms, 8 bands, 550 irreducible k-points): 9 s on 4 vCPUs (AMD EPYC).", "Together these used 42 vCPU-minutes."]}}